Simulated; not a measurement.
{"formula": "MoS2", "space_group": "P6_3/mmc", "property": "point defect", "of": {"defect": "N on S's site"}, "method": {"name": "HSE06 supercell at one k-point, with the atoms relaxed from where r²SCAN+rVV10 left them after a search in PBEsol, and corrected for its size, with r²SCAN+rVV10's changes of energy in a larger supercell of 114 atoms", "program": "VASP 6.6.1, with our DFT code for the band gap and the permittivities, and pydefect 0.10.1 for the correction", "known_error": "Only two deep acceptors' levels were checked, which were 0.06 and 0.13 eV deeper than measured; those tests had no larger supercell and no relaxation in the hybrid."}, "notes": ["Charges from +1 to −1 were calculated, in a supercell of 54 atoms whose images lie 9.5 Å apart. There, at one mean-value k-point, away from Γ, VASP relaxed eleven defect structures with PBEsol, and then, with r²SCAN+rVV10, the best at each charge that the defect held. A relaxation stops, often at its first step in the second functional, once it is predicted to gain under 4 meV more in the first or 8 meV in the second, and that gain is counted. One that runs out of steps may have up to 50 meV left. The size correction (after Kumagai and Oba) uses a static permittivity of 5.6 to 14.8 by axis.", "Only the nearest neighbours are listed, so longer bonds may be left out."], "caution": "Some of these results are doubtful; see the notes after them.", "structure": {"cell": {"a": 3.176, "c": 12.514}, "sites": [["Mo", "2b", 0, 0, 0.25], ["S", "4f", "1/3", "2/3", 0.1258]], "relaxed_in": "r²SCAN+rVV10", "starting_structure": "a calculated one from the Materials Project"}, "values": {"host_band_gap_eV": 1.35, "stable_charges": [0, -1], "transition_levels": [{"charges": "0/-1", "above_valence_band_eV": null, "below_conduction_band_eV": null}]}, "ground_state": {"method": "r²SCAN+rVV10", "program": "our DFT code", "energy_above_hull_meV_per_atom": 5, "magnetic_order": "none"}, "notes_on_the_results": {"notes": ["The perfect crystal gains by a distortion that a defect or a carrier set off in another calculation, so it is probably unstable at 0 K, and these numbers are for the undistorted form.", "VASP then relaxed the perfect cell and three of the defect's structures in HSE06, on the same lattice but without dispersion forces. The perfect cell's atoms moved by up to 0.02 Å, which gained 0.18 eV, and the defect's structures were given the same moves beforehand. The valence-band top is the perfect cell's highest level, moved by r²SCAN's step from its k-point to the true top. The gap of 1.35 eV is HSE06's by our DFT code on r²SCAN's structure, less the 0.09 eV by which relaxing narrowed it at the cell's k-point.", "A carrier is widely spread in the hybrid. In so small a cell its exchange with itself and the size correction then make its level too deep, so that isn't settled. In our tests such acceptors came out 0.15 to 0.35 eV deeper than measured.", "With r²SCAN+rVV10, VASP also relaxed the states that are stable or nearly so in a larger supercell, of 114 atoms whose images lie 13.8 Å apart, and corrected them likewise. That changed their energies by +0.07 eV at +1, +0.03 eV at 0 and −0.08 eV at −1. HSE06 wasn't run in that cell, and its energies at those charges are given the same changes. A still larger cell might move a level by up to as much again, either way.", "As the Fermi level rises through the gap, the defect's charge goes from 0 to −1. (0/−1) isn't settled, and came out 0.40 eV above the valence-band top and 0.95 eV below the conduction-band bottom. No positive state was found to be stable in the gap (though the crossing (+1/0) lies only 0.10 eV inside the valence band).", "Counting from the valence-band top, the study from r²SCAN+rVV10's energies, in HSE06's gap of 1.44 eV on r²SCAN's structure, has (0/−1) at 0.15 eV.", "At a charge of −1, it has 3 Mo at 2.01 Å, where S had 3 Mo at 2.39 Å, and lies 0.5 Å off the site. At a charge of 0, with one unpaired electron and 67% of the atoms' spin on one N and three Mo, it has 3 Mo at 2.00 Å, where S had 3 Mo at 2.39 Å, and lies 0.5 Å off the site.", "The defect's own relaxation in HSE06 gained 0.01 eV at +1, 0.00 eV at 0 and 0.00 eV at −1. At a charge of 0 a carrier has a wide orbital, which in so small a cell gains up to 0.13 eV too much by exchange with itself, so it may be bound that much less.", "The following capture's numbers are only for information, and aren't settled, since its level isn't. At a charge of 0 the defect can capture an electron from the conduction-band bottom, which frees 0.95 eV. The atoms then move, by 0.5 amu^½ Å in mass-weighted distance, and give 0.04 eV to phonons, so the emission peaks at 0.91 eV. They relax too little within the cell for the phonons' energy to be told from noise, but by a classical estimate the band is 0.10 eV wide at half its height at 300 K. As it came, that energy is 54 meV, for a Huang–Rhys factor of 0.7, which is only for information. The two states' parabolas cross 5.4 eV up, which is the classical barrier to capture without light. Any error in HSE06's gap passes into these energies.", "The remaining notes are on the crystal's structure and ground state.", "The crystal lies 5 meV per atom above another structure of this formula, a measured one (COD 1531960) in space group P6_3/mmc too but with its atoms arranged differently.", "At its size, the gap in r²SCAN+rVV10 is typically 20 to 40% too narrow, by our tests, and can be under half the real one."]}, "run_times": {"this_property": ["Our DFT code, r²SCAN single point, 2 runs (6 atoms): 3 s (98 k-points) and 3 s (432 k-points) on 4 vCPUs.", "Our DFT code, r²SCAN single point with band energies, 4 runs (6 atoms): from 3 s (98 k-points, bands at 6 k-points) to 6 s (243 k-points, bands at 4 k-points) on 4 vCPUs, summing to 18 s.", "Our DFT code, HSE06 single point with band energies (6 atoms, 243 k-points, bands at 3 k-points): 27 s on 16 vCPUs (AMD EPYC).", "Our DFT code, r²SCAN DFPT Γ-point phonons, permittivity and Born charges with their ground state (6 atoms, 243 k-points, 243-point k-mesh for the density and further k-points of its own for the field's response): 13 s on 16 vCPUs (AMD EPYC).", "pydefect, finite-size charge corrections, 21 runs: 2 to 4 s each on 4 vCPUs, summing to 61 s.", "Its runs, timed or not, include those on the perfect crystal, and the semilocal search for the defect's structures."]}}